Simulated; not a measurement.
{"formula": "TiO2", "space_group": "P4_2/mnm", "property": "the electronic and static permittivities, Born charges and optical vibrations at Γ", "method": {"name": "the dielectric response, starting from the crystal as relaxed in r²SCANh", "program": "our DFT code", "run_in": "r²SCANh", "as_run": ["Our DFT code calculated the response to a field and the vibrations at Γ by perturbation theory in r²SCANh, for the relaxed crystal."], "by_quantity": ["birefringence: r²SCANh, of the electrons alone, at long wavelengths; in size", "refractive index: r²SCANh, of the electrons alone, at long wavelengths"], "in_general": "Perturbation theory gives the electronic permittivity and, except in most magnets, the Born charges. Where it can't take the ground state's functional, another stands in. Harmonic vibrations give the ions' part. Against measurements, r²SCAN's electronic permittivity was typically 5% off (HSE06's 2%), at worst 31% high or 66% low, and the top frequency 3%. Across 120 crystals, r²SCAN's static permittivity was typically 4% off below 20, and 21% above. Our DFT code gives the electrons' response and force constants. A repeat uses VASP. Our own scripts take slopes where runs give only forces or Berry phases, impose symmetry and sum rules, find the modes, and apply Gonze and Lee's formulas."}, "notes": ["Our DFT code calculated the response to a field and the vibrations at Γ by perturbation theory in r²SCANh, for the relaxed crystal."], "caution": "Some of these results are doubtful; see the notes after them.", "structure": {"cell": {"a": 4.58, "c": 2.948}, "sites": [["Ti", "2a", 0, 0, 0], ["O", "4f", 0.3048, 0.3048, 0]], "relaxed_in": "r²SCANh", "starting_structure": "a measured one from the Crystallography Open Database"}, "values": {"electronic_permittivity": 6.35, "static_permittivity": null, "refractive_index": 2.52, "birefringence": 0.215, "lowest_optical_vibration_at_Γ_in_cm⁻¹": 82, "highest_vibration_at_Γ_without_the_longitudinal_shift_in_cm⁻¹": 829, "highest_vibration_at_Γ_with_the_longitudinal_shift_in_cm⁻¹": 829}, "notes_on_the_results": {"notes": ["Electronic permittivity ε∞, with the ions held: 5.99 in the plane of a and b and 7.08 along c, with a mean of 6.35. Well below the gap and above the vibrations, the mean gives a refractive index of 2.520, and the birefringence is 0.215, with the higher index for a field along c.", "Born charges in e, as means over directions: Ti +6.47 (principal values +5.13, +6.96 and +7.33), O −3.24 (principal values −4.71, −3.67 and −1.34).", "The static permittivity is too unsure to count as a result. It rests on a polar vibration so soft, at 100 cm⁻¹, that a small error in the forces would change it by more than a fifth. As calculated, the static permittivity would be 309 in the plane of a and b and 443 along c, with a mean of 354. The polar vibrations' mean frequency, weighted by what each adds and taken over inverse squares, is only roughly 101 cm⁻¹.", "Optical vibrations at Γ, without the longitudinal shift, in cm⁻¹: 82, 100* (×2), 101*, 151, 382* (×2), 399, 444, 465 (×2), 505* (×2), 610, 829. Those marked * are infrared-active. The lowest one's kinetic energy is 100% Ti, and the highest one's 100% O. With the field that a long polar wave brings, the polar vibrations reach 819 cm⁻¹ at most, so the highest frequency is still the 829 of one that isn't polar."], "on_the_method": {"caveats": ["The static permittivity is too unsure to count as a result. It rests on a polar vibration so soft, at 100 cm⁻¹, that a small error in the forces would change it by more than a fifth."]}}, "run_times": {"this_calculation": ["Our DFT code, r²SCANh DFPT Γ-point phonons with their ground state (6 atoms, 250 k-points): 7.9 min on 16 vCPUs (Intel Xeon).", "Our DFT code, r²SCANh single point (6 atoms, 72 k-points): 6 s on 16 vCPUs (Intel Xeon).", "Our DFT code, r²SCANh DFPT permittivity and Born charges with their ground state, 2 runs (6 atoms): 2.2 min (72 k-points) and 4.4 min (250 k-points) on 16 vCPUs (Intel Xeon).", "Together these used 3.9 vCPU-hours."]}}